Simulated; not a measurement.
{"formula": "Nb2As", "space_group": "Pmma", "property": "Bader charges", "method": {"name": "r²SCAN, with Bader's analysis of the density", "program": "our DFT code", "known_error": "In our tests on over 100 crystals, our DFT code's and VASP's mean charges of an element differed by 0.01 e in the median, and by about 0.3 e at most, in perchlorates, where our DFT code's match a calculation with all the electrons."}, "notes": ["Sites are numbered by element in the order of the structure's list, and are given only where an element's atoms differ by 0.05 e or more.", "A Bader charge is not an oxidation state: in a salt it's usually smaller, and in an alloy it also counts how the atoms share the space.", "Our own script averages the atoms' charges, and gives any maximum of the density on a bond between two like atoms of a non-metal or metalloid to those atoms.", "Electrons between the atoms, as in an electride, count as an atom's unless the density has a maximum there."], "structure": {"cell": {"a": 18.525, "b": 3.519, "c": 14.21}, "sites": [["Nb", "2a", 0, 0, 0], ["Nb", "2d", 0, 0.5, 0.5], ["Nb", "2e", 0.25, 0, 0.1106], ["Nb", "2e", 0.25, 0, 0.6178], ["Nb", "2e", 0.25, 0, 0.8786], ["Nb", "2f", 0.25, 0.5, 0.4417], ["Nb", "4i", 0.0626, 0, 0.6587], ["Nb", "4i", 0.1212, 0, 0.4302], ["Nb", "4j", 0.0013, 0.5, 0.8426], ["Nb", "4j", 0.1502, 0.5, 0.9957], ["Nb", "4j", 0.164, 0.5, 0.2363], ["Nb", "4j", 0.1667, 0.5, 0.7579], ["As", "2e", 0.25, 0, 0.3111], ["As", "4i", 0.1048, 0, 0.1261], ["As", "4i", 0.1045, 0, 0.8643], ["As", "4j", 0.0455, 0.5, 0.3274], ["As", "4j", 0.1436, 0.5, 0.5687]], "relaxed_in": "r²SCAN", "starting_structure": "a calculated one from the Materials Project"}, "values": {"mean_charges_e": {"Nb": 0.71, "As": -1.43}, "charges_of_unlike_sites_e": {"Nb1": 0.65, "Nb2": 0.65, "Nb3": 0.49, "Nb4": 0.69, "Nb5": 0.42, "Nb6": 0.61, "Nb7": 0.86, "Nb8": 0.87, "Nb9": 0.87, "Nb10": 0.72, "Nb11": 0.9, "Nb12": 0.46, "As1": -1.48, "As2": -1.39, "As3": -1.5, "As4": -1.32, "As5": -1.49}, "mean_basin_volumes_Å3": {"Nb": 16.0, "As": 19.4}}, "ground_state": {"method": "r²SCAN", "program": "our DFT code", "energy_above_hull_meV_per_atom": 5, "magnetic_order": "none"}, "notes_on_the_results": {"notes": ["The remaining notes are on the crystal's structure and ground state.", "The crystal lies 5 meV per atom above another structure of this formula, one built by analogy in space group Pnnm."]}, "run_times": {"this_property": ["Our DFT code, r²SCAN single point with Bader charges (54 atoms, 108 k-points): 2.2 min on 16 vCPUs (AMD EPYC)."]}}